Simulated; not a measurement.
{"formula": "FeCo3Sb12", "space_group": "R-3", "property": "altermagnetism and spin splitting", "method": {"name": "r²SCAN", "program": "dft", "known_error": "Its classing of a given order agreed with a second analysis for all 137 antiferromagnets in our tests, so it is as sure as the calculated order and structure."}, "notes": ["The values leave out spin–orbit coupling.", "The remaining notes are on the crystal's structure and ground state.", "r²SCAN puts the magnetic metals Cr, Fe and Co too low in energy beside many of their compounds, so one that has been made can seem unstable, most of all where that element is among its competing phases.", "r²SCAN can give a metal moments that are too large, or that the real one lacks, and can choose the wrong order."], "caution": "The crystal's structure or ground state is in some doubt; see the notes after the results.", "structure": {"cell": {"a": 12.892, "c": 7.819}, "sites": [["Fe", "3a", 0, 0, 0], ["Co", "9e", 0.5, 0, 0], ["Sb", "18f", 0.0057, 0.1726, 0.8296], ["Sb", "18f", 0.0592, 0.6088, 0.2837]], "relaxed_in": "r²SCAN", "starting_structure": "a guess, made by putting other elements into another crystal's structure, and relaxing or resizing it with learned potentials"}, "values": {"is_altermagnet": false, "largest_spin_moment_within_a_sphere_μB": 1.45}, "ground_state": {"method": "r²SCAN", "program": "dft", "energy_above_hull_meV_per_atom": 13, "magnetic_order": "antiferromagnetic", "kind_of_order_is_decided_in_this_method": false}, "notes_on_the_results": {"notes": ["In the calculated order, spins are opposed in all of the Fe–Fe pairs at 7.82 Å and in all at 7.89 Å. The real crystal's pattern can be another.", "It isn't an altermagnet, since a translation takes one spin's atoms to the other's, which makes the two spins' bands the same at every k-point. None of the orders that were searched is one.", "The remaining notes are on the crystal's structure and ground state.", "The magnetic order is undecided, since the lowest states are too close to rank with confidence.", "The ground state's bands, in r²SCAN, touch or overlap only slightly, and that functional can close a real gap."]}}